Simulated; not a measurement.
{"material": "amorphous SiO₂/largely crystalline HfO₂ with an oxide layer of 75% Ce and 25% Sc", "family": "dipole layers between amorphous silica and largely crystalline hafnia", "design": {"dopant": "Ce", "codopant": "Sc", "share": 25}, "added_cations_1e14_per_cm2": {"Ce": 5.44, "Sc": 1.81}, "method": "Learned potentials made this structure. NEP89 quenched the two films, and PET-MAD relaxed them, and then, with every mass set to 25 u, melted the middle of the stack at 5000 K, held it at 3200 K for 4.5 ps, cooled it to 1400 K in 9 ps and then to 100 K, and relaxed it. r²SCAN at 500 eV (PAW, Γ point, dipole correction) then relaxed it for up to 12 steps, towards 0.12 eV/Å. Atoms tagged 0 stayed where the potentials put them, and those tagged 2 moved as one body. The undoped stacks' and crystalline oxides' values were calculated beforehand in the DFT code, with the same PAW files. A threshold shift is the vacuum step of a blank, which is the same stack with a layer of HfO₂, less this stack's.", "check_against_measurements": "This method missed its check: for six elements, differences between mean shifts were 0.32 V off, where 0.25 was allowed and predicting no change gives 0.44. That supports a large change's direction, and not its size. The other quantities are unchecked. No measured shift was compared for Ce. Measured with Sc alone, in other stacks: −0.05 V for a whole film of its oxide, with fixed charge taken out (Adachi et al., ECS Transactions 11(4), 157, 2007).", "limits": "There is no silicon channel, gate metal or fixed charge, and the layer was put at the interface by hand. The potentials have no explicit long-range electrostatics. PET-MAD's energies favour large dipoles more than r²SCAN's do, so it probably exaggerates differences between layers. The slab's free faces can set its gap. The melt's height is fixed by an assumed volume for each oxide, which the added thickness mostly repeats.", "note": "This is one small glass. Its step scatters from glass to glass by 0.6 to 1.2 V, depending on the layer, so only the mean of many is a prediction. A state's shares are as the DFT code divides it among the atoms, and another division would give other shares.", "zero_of_the_shifts": "The blank only adds HfO₂ to HfO₂, which should shift nothing, yet its vacuum step lies 0.26 ± 0.05 V from that of the stack with no layer, for an unknown cause. So the zero of these shifts is unsure by about that much, and those from the blank were mostly more negative than the measured ones.", "threshold_shift_of_all_cells_V": {"mean": -0.376, "standard_error": 0.057, "cells": 125, "mean_from_the_stack_with_no_layer": -0.111}, "r2SCAN": {"vacuum_step_hafnia_less_silica_eV": -0.686, "slab_gap_eV": 1.022, "highest_filled_state_shares": {"O": 0.95, "Si": 0.0, "Hf": 0.05, "Ce": 0.0, "Sc": 0.0}, "lowest_empty_state_shares": {"O": 0.04, "Si": 0.0, "Hf": 0.0, "Ce": 0.96, "Sc": 0.0}, "threshold_shift_V": -0.989, "largest_force_left_eV_per_angstrom": 0.047, "dopants": {"Ce": {"effective_coordination_number": 5.04, "oxygen_bond_angstrom": 2.246, "share_of_its_oxygens_on_Si": 0.38, "share_of_its_oxygens_on_Hf": 0.65}, "Sc": {"effective_coordination_number": 3.81, "oxygen_bond_angstrom": 1.988, "share_of_its_oxygens_on_Si": 0.62, "share_of_its_oxygens_on_Hf": 0.12}}, "Si_O_Si_bridges": 40, "oxygens_on_one_Si": 16, "O_O_bonds": 0}, "structure_from_the_learned_potentials": {"cell_angstrom": [10.5, 10.5, 30.0], "elements": "O O O Si O O O Si Si Si O O O O Si O O O O O O O O O O Si Si O O O Si Si O Si O O Si O O O Si Si Si O Si O O Si O O O O O O O O Si O Si O O Si Si O Si O Si Si O Si O O O Hf O O Hf O O Hf O O O Hf O O Hf Hf Hf O O Hf Hf O O O Hf Hf O O O O O O O Hf O Hf Hf Hf O O O O O O O Hf O O Hf O O Hf O Hf O O O Hf Hf O Hf O O O O O O O O Hf Hf O O O O O Ce Sc Ce O Ce Ce Ce O Sc O O O O O Ce O O O O", "tags": "10011101101011011000001010011010111000100000101001110010001011000011011122122111111212222111221121222212211112121222111122112111111121211222212111111111111111111111111", "positions_angstrom": [[6.513, 2.294, 12.818], [8.244, 7.063, 5.493], [1.873, 1.411, 7.312], [2.331, 4.535, 12.055], [9.052, 6.484, 11.554], [2.549, 6.705, 10.509], [1.326, 9.439, 7.581], [7.529, 6.108, 11.216], [9.614, 2.674, 9.942], [7.905, 9.722, 8.788], [7.736, 5.339, 15.049], [9.821, 8.393, 6.771], [6.61, 7.399, 11.54], [2.061, 3.073, 12.726], [4.308, 3.884, 6.701], [1.697, 0.578, 12.475], [5.591, 3.152, 10.49], [9.495, 9.501, 9.118], [7.973, 9.884, 5.577], [5.726, 4.216, 5.978], [7.394, 2.097, 5.845], [3.8, 10.243, 7.806], [4.286, 9.183, 16.523], [7.485, 3.846, 7.894], [7.366, 5.871, 9.612], [7.238, 3.66, 6.282], [0.405, 1.994, 7.061], [0.2, 2.24, 11.042], [7.195, 4.66, 11.884], [1.698, 5.361, 8.048], [3.484, 7.9, 17.195], [2.68, 9.256, 8.429], [3.127, 4.111, 10.656], [2.225, 8.163, 11.24], [8.118, 2.362, 10.596], [7.784, 0.582, 7.907], [1.443, 4.853, 6.517], [3.001, 4.612, 6.007], [3.169, 5.428, 13.097], [8.394, 4.509, 5.503], [8.338, 4.94, 8.752], [3.43, 1.327, 7.702], [1.965, 6.646, 8.987], [0.536, 7.417, 9.044], [6.875, 9.026, 11.632], [4.382, 4.26, 8.305], [9.476, 4.273, 9.687], [0.031, 8.687, 8.174], [7.431, 8.528, 7.75], [2.478, 9.391, 10.11], [3.161, 8.459, 12.529], [8.115, 9.336, 12.582], [0.649, 3.451, 6.424], [0.347, 5.81, 5.714], [7.059, 9.654, 10.124], [4.195, 2.248, 6.614], [9.213, 5.822, 6.029], [9.158, 5.789, 7.656], [6.204, 5.756, 15.286], [9.852, 1.128, 6.181], [3.286, 6.747, 16.043], [0.843, 1.976, 12.536], [8.248, 0.815, 6.354], [3.086, 7.684, 8.368], [8.273, 8.459, 6.334], [10.147, 2.132, 8.457], [10.499, 6.57, 12.228], [4.222, 3.41, 9.689], [3.798, 1.894, 9.174], [6.904, 3.094, 11.465], [0.706, 7.963, 11.744], [5.527, 9.789, 12.139], [9.235, 1.01, 22.231], [5.311, 9.846, 22.932], [10.358, 6.725, 13.822], [4.037, 2.704, 24.13], [5.51, 6.167, 22.62], [4.95, 9.475, 20.737], [9.676, 7.875, 21.913], [3.716, 4.124, 20.053], [2.538, 4.954, 18.548], [9.901, 5.832, 20.475], [5.618, 6.846, 14.247], [2.93, 7.729, 23.876], [6.865, 10.323, 15.406], [1.143, 4.38, 22.437], [5.404, 2.634, 22.589], [7.864, 0.967, 23.768], [0.473, 6.376, 22.419], [0.394, 1.046, 17.807], [2.775, 2.348, 20.172], [1.284, 1.063, 19.561], [2.69, 4.383, 23.739], [3.491, 9.684, 24.325], [9.02, 3.815, 21.977], [7.321, 6.726, 21.593], [0.072, 2.578, 22.696], [4.317, 0.74, 20.025], [6.11, 8.115, 23.421], [6.959, 5.954, 24.117], [3.897, 4.287, 22.094], [6.425, 4.352, 22.212], [1.854, 6.767, 20.652], [8.824, 9.488, 23.73], [1.236, 8.324, 22.967], [3.241, 0.611, 16.33], [10.23, 10.334, 20.199], [8.146, 0.279, 19.822], [9.274, 3.893, 19.909], [8.086, 7.588, 23.291], [4.939, 4.203, 18.283], [9.233, 2.637, 24.249], [5.258, 2.643, 20.342], [1.56, 2.713, 24.302], [1.661, 6.138, 24.18], [1.214, 0.721, 22.761], [2.236, 2.45, 16.107], [8.591, 7.53, 20.196], [9.758, 0.153, 15.559], [4.835, 5.953, 20.431], [10.322, 9.817, 22.168], [3.964, 7.757, 22.218], [6.154, 0.647, 18.893], [6.468, 2.691, 18.327], [6.248, 0.024, 24.507], [5.987, 5.996, 18.76], [2.417, 9.942, 20.366], [8.133, 2.247, 19.472], [7.42, 4.611, 19.029], [3.327, 8.146, 20.223], [0.799, 6.199, 18.792], [7.586, 2.549, 16.624], [7.997, 4.28, 23.615], [1.781, 9.803, 16.04], [6.528, 0.905, 22.203], [2.188, 8.046, 18.203], [8.4, 9.889, 18.085], [6.758, 2.719, 24.098], [9.389, 6.013, 23.627], [3.914, 0.907, 22.254], [4.116, 5.995, 24.138], [9.56, 6.093, 15.472], [2.79, 1.103, 23.9], [3.206, 0.659, 18.333], [7.181, 7.597, 18.8], [6.1, 6.471, 16.757], [7.9, 9.274, 21.027], [4.946, 2.063, 16.77], [6.206, 2.08, 15.008], [3.73, 7.049, 13.988], [0.052, 9.205, 17.136], [0.327, 6.784, 16.838], [10.253, 2.289, 15.957], [3.777, 0.331, 12.439], [3.329, 4.205, 16.539], [0.203, 2.513, 20.532], [8.499, 9.602, 14.469], [10.12, 7.904, 18.959], [10.413, 4.274, 15.574], [10.368, 4.448, 18.374], [5.241, 4.396, 15.315], [10.296, 2.047, 13.733], [6.663, 8.973, 17.088], [8.599, 8.111, 15.839], [4.198, 0.892, 14.447], [0.858, 5.233, 11.836], [4.509, 7.607, 18.482]]}, "structure_after_r2SCAN": {"cell_angstrom": [10.5, 10.5, 30.0], "elements": "O O O Si O O O Si Si Si O O O O Si O O O O O O O O O O Si Si O O O Si Si O Si O O Si O O O Si Si Si O Si O O Si O O O O O O O O Si O Si O O Si Si O Si O Si Si O Si O O O Hf O O Hf O O Hf O O O Hf O O Hf Hf Hf O O Hf Hf O O O Hf Hf O O O O O O O Hf O Hf Hf Hf O O O O O O O Hf O O Hf O O Hf O Hf O O O Hf Hf O Hf O O O O O O O O Hf Hf O O O O O Ce Sc Ce O Ce Ce Ce O Sc O O O O O Ce O O O O", "tags": "10011101101011011000001010011010111000100000101001110010001011000011011122122111111212222111221121222212211112121222111122112111111121211222212111111111111111111111111", "positions_angstrom": [[6.505, 2.175, 12.678], [8.244, 7.063, 5.493], [1.873, 1.411, 7.312], [2.318, 4.518, 12.038], [9.064, 6.476, 11.487], [2.566, 6.697, 10.501], [1.326, 9.439, 7.581], [7.536, 6.074, 11.196], [9.623, 2.68, 9.921], [7.905, 9.722, 8.788], [7.877, 5.074, 14.879], [9.821, 8.393, 6.771], [6.617, 7.365, 11.509], [2.024, 3.075, 12.739], [4.308, 3.884, 6.701], [1.803, 0.571, 12.336], [5.601, 3.163, 10.443], [9.495, 9.501, 9.118], [7.973, 9.884, 5.577], [5.726, 4.216, 5.978], [7.394, 2.097, 5.845], [3.8, 10.243, 7.806], [4.43, 8.906, 16.24], [7.485, 3.846, 7.894], [7.345, 5.854, 9.597], [7.238, 3.66, 6.282], [0.405, 1.994, 7.061], [0.223, 2.244, 11.004], [7.229, 4.614, 11.857], [1.698, 5.361, 8.048], [3.672, 7.653, 17.009], [2.68, 9.256, 8.429], [3.116, 4.076, 10.651], [2.249, 8.153, 11.229], [8.129, 2.345, 10.539], [7.784, 0.582, 7.907], [1.443, 4.853, 6.517], [3.001, 4.612, 6.007], [3.171, 5.414, 13.06], [8.394, 4.509, 5.503], [8.338, 4.94, 8.752], [3.43, 1.327, 7.702], [1.965, 6.646, 8.987], [0.536, 7.417, 9.044], [6.928, 8.974, 11.594], [4.382, 4.26, 8.305], [9.481, 4.28, 9.685], [0.031, 8.687, 8.174], [7.431, 8.528, 7.75], [2.502, 9.391, 10.109], [3.222, 8.456, 12.479], [8.227, 9.27, 12.453], [0.649, 3.451, 6.424], [0.347, 5.81, 5.714], [7.022, 9.65, 10.102], [4.195, 2.248, 6.614], [9.213, 5.822, 6.029], [9.158, 5.789, 7.656], [6.332, 5.457, 15.077], [9.852, 1.128, 6.181], [3.438, 6.48, 15.884], [0.88, 1.923, 12.466], [8.248, 0.815, 6.354], [3.086, 7.684, 8.368], [8.273, 8.459, 6.334], [10.147, 2.132, 8.457], [10.508, 6.56, 12.167], [4.22, 3.41, 9.678], [3.798, 1.894, 9.174], [6.915, 3.066, 11.399], [0.73, 7.96, 11.726], [5.604, 9.69, 12.21], [9.423, 0.725, 22.009], [5.499, 9.561, 22.71], [10.347, 6.708, 13.759], [4.225, 2.419, 23.907], [5.698, 5.882, 22.397], [5.127, 9.184, 20.501], [9.867, 7.596, 21.691], [3.888, 3.856, 19.845], [2.708, 4.688, 18.286], [10.068, 5.556, 20.246], [5.746, 6.55, 14.042], [3.118, 7.444, 23.653], [7.028, 10.044, 15.232], [1.331, 4.095, 22.214], [5.592, 2.348, 22.367], [8.052, 0.682, 23.545], [0.661, 6.091, 22.197], [0.621, 0.795, 17.62], [2.956, 2.083, 19.925], [1.463, 0.785, 19.389], [2.878, 4.098, 23.516], [3.679, 9.399, 24.102], [9.204, 3.528, 21.752], [7.511, 6.422, 21.361], [0.26, 2.293, 22.474], [4.495, 0.459, 19.828], [6.298, 7.83, 23.198], [7.147, 5.669, 23.894], [4.085, 4.002, 21.871], [6.613, 4.067, 21.99], [2.054, 6.441, 20.421], [9.012, 9.203, 23.507], [1.424, 8.039, 22.744], [3.361, 0.352, 16.154], [10.39, 10.068, 19.986], [8.296, 0.035, 19.733], [9.44, 3.618, 19.699], [8.274, 7.303, 23.068], [5.086, 3.916, 18.052], [9.421, 2.352, 24.026], [5.435, 2.378, 20.115], [1.748, 2.428, 24.079], [1.849, 5.853, 23.958], [1.402, 0.436, 22.538], [2.411, 2.24, 15.989], [8.761, 7.265, 19.993], [9.842, -0.095, 15.468], [4.989, 5.682, 20.188], [10.51, 9.532, 21.945], [4.152, 7.472, 21.995], [6.337, 0.365, 18.726], [6.641, 2.408, 18.142], [6.436, -0.261, 24.284], [6.157, 5.699, 18.536], [2.58, 9.654, 20.183], [8.335, 1.968, 19.232], [7.577, 4.308, 18.804], [3.515, 7.867, 20.018], [0.96, 5.93, 18.6], [7.786, 2.293, 16.428], [8.185, 3.995, 23.392], [1.913, 9.584, 15.817], [6.716, 0.62, 21.98], [2.382, 7.793, 18.009], [8.556, 9.627, 17.985], [6.946, 2.434, 23.875], [9.577, 5.728, 23.404], [4.102, 0.622, 22.031], [4.304, 5.71, 23.916], [9.688, 5.822, 15.359], [2.978, 0.818, 23.678], [3.393, 0.33, 18.138], [7.417, 7.243, 18.532], [6.174, 6.142, 16.549], [8.052, 8.971, 20.87], [5.157, 1.742, 16.61], [6.364, 1.769, 14.85], [3.892, 7.002, 13.892], [0.199, 8.955, 17.013], [0.469, 6.562, 16.674], [10.345, 2.062, 15.869], [3.871, 0.294, 12.262], [3.493, 4.0, 16.332], [0.383, 2.246, 20.315], [8.687, 9.294, 14.348], [10.337, 7.66, 18.814], [10.59, 4.063, 15.337], [10.521, 4.175, 18.135], [5.397, 4.076, 15.084], [10.324, 1.83, 13.654], [6.839, 8.735, 16.962], [8.665, 7.855, 15.772], [4.281, 0.739, 14.277], [0.861, 5.224, 11.775], [4.737, 7.406, 18.263]]}, "run_times": ["melt and quench of 2 cells with the learned potential PET-MAD, 64 runs (167 atoms): 2,553 to 7,236 s each on 4 vCPUs (AMD EPYC, Intel Xeon).", "r²SCAN relaxation, 128 runs (167 atoms): 514 to 8,829 s each on 16 vCPUs (AMD EPYC, Intel Xeon).", "HSE06 single point, 4 runs (167 atoms): 463 to 1,348 s each on 16 vCPUs (AMD EPYC, Intel Xeon)."]}